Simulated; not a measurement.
{"formula": "BiInV2O8", "space_group": "P-3m1", "property": "band gap", "method": {"name": "HSE06, without phonons or spin–orbit coupling, but for the values that name the coupling", "program": "dft"}, "notes": ["The change that spin–orbit coupling makes to the gap is from HSE06 made self-consistent with it."], "values": {"band_gap_eV": 4.09, "gap_type": "indirect", "valence_top_at": "H", "conduction_bottom_at": "A", "least_direct_gap_eV": 4.32, "least_direct_gap_at": "A", "band_gap_with_spin_orbit_eV": 3.46, "least_direct_gap_with_spin_orbit_eV": 3.68}, "structure": {"cell": {"a": 5.658, "c": 6.529}, "sites": [["Bi", "1a", 0, 0, 0], ["In", "1b", 0, 0, 0.5], ["V", "2d", "1/3", "2/3", 0.2037], ["O", "2d", "1/3", "2/3", 0.9563], ["O", "6i", 0.1618, 0.8382, 0.278]], "relaxed_in": "r²SCAN", "starting_structure": "a calculated one from the Alexandria database"}, "ground_state": {"method": "r²SCAN", "program": "dft", "energy_above_hull_meV_per_atom": 87, "band_gap_eV": 3.15, "band_gap_with_spin_orbit_eV": 2.63, "magnetic_order": "none"}, "notes_on_the_results": {"on_the_method": {"known_error": "In our tests on 35 oxides of early transition metals to which it gave over 4 eV, HSE06's gap was always wider than the measured one, mostly an edge of absorption, by 1.0 eV on average."}}, "run_times": {"this_property": ["HSE06 single point with band energies (12 atoms, 36 k-points, bands at 3 k-points): 16 s on 16 vCPUs (AMD EPYC).", "HSE06 single point (12 atoms, 18 k-points): 8 s on 16 vCPUs (AMD EPYC).", "HSE06+SOC single point (12 atoms, 18 k-points): 30 s on 16 vCPUs (AMD EPYC).", "Together these used 14 vCPU-minutes."]}}